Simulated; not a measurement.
{"formula": "NdMn2Si2", "space_group": "I4/mmm", "property": "core-level shift in X-ray photoemission", "of": {"line": "Si 2p", "reference": "silicon, in space group 227"}, "method": {"name": "r²SCAN without spin–orbit coupling, with a core electron lifted to the Fermi level on one atom in a supercell of 40 atoms, and the valence electrons relaxed (ΔSCF). Our own script subtracts the reference crystal's result", "program": "VASP 6.6.1, with our DFT code and pydefect 0.10.1 for a charged supercell's images", "known_error": "Our only tests on magnets were ten lines of Fe, Co, Ni, NiO, Co₃Sn₂S₂, CuBi₂O₄ and VN (to which r²SCAN gives moments), of which divalent Cu's lay 1.5 eV below the measured one, and the others from 0.7 below to 0.4 above, while in ionic oxides without moments most lines were about 1 eV too high."}, "notes": ["The spins were started in the crystal's antiferromagnetic order. The reference, silicon, is calculated with no moments allowed, so any shift includes what the moments themselves do.", "The reference is counted from its valence band's top, so the shift is higher than it would be from its Fermi level, by up to its gap. The reference's hole is corrected for its periodic images, and that is subtracted with it.", "A positive shift is a higher binding energy than the reference's. The initial-state part is from the level's depth in the ground state, and the screening part is positive where the hole is screened less well than in the reference. Satellites, vibrations and surfaces are left out.", "The level's depth is from the crystal's own cell, and the screening part from two runs of the supercell with the same settings, with the hole and without. There the hole's atom is a species of its own, and the others may have softer PAW files.", "The reference was calculated at its measured structure.", "The remaining notes are on the crystal's structure and ground state.", "Nd is calculated as trivalent, with its 4f electrons held in the core, so their moment and levels are left out. Its PAW file is pslibrary's, regenerated with an added f projector that was set by agreement with VASP.", "r²SCAN can give a metal moments that are too large, or that the real one lacks, and can choose the wrong order.", "r²SCAN's large moments on Mn made several metals' volumes over 5% too large in our tests."], "structure": {"cell": {"a": 4.123, "c": 10.457}, "sites": [["Nd", "2a", 0, 0, 0], ["Mn", "4d", 0, 0.5, 0.25], ["Si", "4e", 0, 0, 0.3826]], "relaxed_in": "r²SCAN", "starting_structure": "a measured one from the Crystallography Open Database"}, "values": {"binding_energy_from_the_fermi_level_eV": 98.46, "binding_energy_shift_eV": -0.33, "initial_state_part_eV": 0.03, "screening_part_eV": -0.36, "counted_from": "the Fermi level", "reference_counted_from": "the valence band's top"}, "ground_state": {"method": "r²SCAN", "program": "our DFT code", "energy_above_hull_meV_per_atom": 0, "magnetic_order_without_4f_moments": "antiferromagnetic"}, "run_times": {"this_property": ["Our DFT code, r²SCAN DFPT permittivity and Born charges with their ground state (2 atoms, 9×9×9 k-mesh, further k-points of its own for the field's response): 3 s on 4 vCPUs (AMD EPYC).", "pydefect, image-charge correction: 2 s on 4 vCPUs (AMD EPYC).", "Its runs, timed or not, include those on its reference."]}}